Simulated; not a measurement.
{"formula": "Hg0.867Pd0.133Se", "space_group": "F-43m", "property": "random alloy", "of": {"alloy": "Hg1-xPdxSe", "x": 0.133}, "method": {"name": "r²SCAN+rVV10 on a special quasirandom cell of 60 atoms, at 0 K and without the entropy of mixing", "program": "The DFT code, and icet 4.0 for the arrangement", "known_error": "We have no test on such alloys, and in our tests on eight alloys of two metals, the mixing energy missed the measured or fitted one by 17 meV per atom on average, and by 48 in Cu–Au."}, "notes": ["In our tests on metals, r²SCAN made strong magnets' moments 14% too large on average, and gave moments to many that have no magnetic order, which can also shift a mixing energy.", "Without a U, r²SCAN's gap in a compound with moments on an open d shell can be several times too narrow, or missing.", "The cell holds only 4 Pd atoms, so it is a rough stand-in for a random alloy.", "The distances are means over each shared site's 4 nearest atoms."], "caution": "Some of these results are doubtful; see the notes after them.", "values": {"mixing_energy_meV_per_atom": 35.3, "interaction_parameter_eV_per_shared_site": 0.611, "formation_energy_eV_per_atom": -0.174, "net_spin_moment_μB_per_atom": 0.02, "mean_sizes_of_spin_moments_in_atomic_spheres_μB": {"Pd": 0.17}, "density_g_per_cm3": 7.94, "volume_Å3_per_atom": 27.93, "volume_above_vegards_law_percent": -0.3, "mean_nearest_neighbour_distances_Å": {"Hg–Se": 2.66, "Pd–Se": 2.46}}, "structure": {"cell": {"a": 6.069}, "sites": [[{"Hg": 0.867, "Pd": 0.133}, "4a", 0, 0, 0], ["Se", "4c", 0.25, 0.25, 0.25]], "relaxed_in": "r²SCAN+rVV10", "starting_structure": "one between the relaxed HgSe and PdSe, both begun in the structure of HgSe, which is a measured one from the Crystallography Open Database"}, "ground_state": {"method": "r²SCAN+rVV10", "program": "dft", "energy_above_hull_meV_per_atom": 105}, "notes_on_the_results": {"notes": ["By a learned potential, PdSe would distort in this structure and gain 105 meV per atom. Its energy and volume leave that out, while the alloy's cell was free to distort, so the mixing energy may be too low, and the departure from Vegard's law may be the distortion's.", "Among measured and predicted phases the hull is of HgSe (P3_221) and HgPd2Se3 (P-3m1), and lies 70 meV per atom below the end members in this structure, from which the mixing energy is taken.", "The mixing energy takes the end members on their usual meshes, and would be 35.5 meV per atom with them on the cell's own k-points. In our tests on small cells of metals, the k-points left errors of up to 4 meV per atom in the mixing energy.", "Neither end member was found to have moments, and the cell was started with parallel spins on Pd. Another cell, which was started without spin, gave a mixing energy of 35.5 meV per atom, at x = 0.133. No other start was tried, so a lower state may exist.", "The structure is the supercell's average, in HgSe's symmetry, and the atoms lie up to 0.35 Å from its sites. A learned potential took the relaxation's first steps, and DFT finished it.", "The formation energy is relative to solid Hg, fcc Pd (ferromagnetic in r²SCAN+rVV10, unlike the real metal; the moments lower that metal by about 10 meV per Pd atom) and trigonal Se.", "The HgSe on the hull lies 24 meV per atom below its usual form, which is in space group F-43m (COD 9000047)."]}, "run_times": {"this_property": ["The learned potential PET-MAD, first guess at the structure, which DFT may not use, 2 runs (2 atoms): 10 to 15 s each on 4 vCPUs.", "r²SCAN+rVV10 single point, 4 runs (2 atoms): from 5 s (6×6×6 k-mesh, spin-polarised) to 7 s (1,024 k-points, spin-polarised, light settings) on 4 vCPUs (AMD EPYC), summing to 22 s.", "r²SCAN+rVV10 relaxation, 2 runs (2 atoms): 11 s (12×12×12 k-mesh, 5 steps) and 12 s (15×15×15 k-mesh, 3 steps) on 4 vCPUs (AMD EPYC).", "r²SCAN+rVV10 single point with band energies, 3 runs (2 atoms, 9×9×9 k-mesh): from 5 s (bands at 2 k-points) to 9 s (bands at 413 k-points) on 4 vCPUs (AMD EPYC), summing to 21 s.", "r²SCAN+rVV10 single point with density of states (2 atoms, 13×13×13 k-mesh): 7 s on 4 vCPUs (AMD EPYC).", "r²SCAN+rVV10+SOC single point with density of states (2 atoms, 13×13×13 k-mesh): 27 s on 4 vCPUs (AMD EPYC).", "r²SCAN+rVV10+SOC single point with band energies (2 atoms, 13×13×13 k-mesh, bands at 7 k-points): 14 s on 4 vCPUs (AMD EPYC).", "r²SCAN+rVV10 single point, 11 runs: from 5 s (2 atoms, 11×11×11 k-mesh, light settings) to 24 s (2 atoms, 1,920 k-points) on 4 vCPUs (AMD EPYC), summing to 2.0 min.", "r²SCAN+rVV10 single point, 2 runs (60 atoms, 4×4×4 k-mesh): 4.0 min and 8.7 min (spin-polarised) on 16 vCPUs (AMD EPYC).", "r²SCAN+rVV10 relaxation, 5 runs (2 atoms): from 7 s (9×9×9 k-mesh, 2 steps) to 13 s (17×17×17 k-mesh, 4 steps) on 4 vCPUs (AMD EPYC), summing to 51 s.", "r²SCAN+rVV10 relaxation, 2 runs (60 atoms, 3×3×3 k-mesh): 5.0 min (7 steps) and 7.4 min (spin-polarised, 4 steps) on 16 vCPUs (AMD EPYC).", "r²SCAN+rVV10 single point with band energies (2 atoms, 1,024 k-points, bands at 177 k-points): 7 s on 4 vCPUs (AMD EPYC).", "The learned potential PET-OMat, relaxations of the shaken end members, with the choice of their supercell (60 atoms): 61 s on 4 vCPUs (Intel Xeon).", "icet and the learned potential PET-OMat, search for a special quasirandom structure, and its relaxation to start DFT from (60 atoms): 33 s on 4 vCPUs (AMD EPYC).", "r²SCAN+rVV10 relaxation, unconverged (60 atoms, 3×3×3 k-mesh, spin-polarised, 6 steps): 16 min on 16 vCPUs (AMD EPYC).", "Together these used 11 vCPU-hours.", "Of these, the runs added for a random alloy's supercell (methods run: a learned potential, r²SCAN+rVV10) used 11 vCPU-hours.", "A calculation may also rest on runs that weren't added for it.", "Its runs, timed or not, include those on its pure end members."]}}